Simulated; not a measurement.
{"formula": "Rb2AgVS4", "space_group": "Fddd", "property": "relaxed structure and ground state", "method": {"name": "PBE0", "program": "dft", "in_general": "The crystal is relaxed with density functional theory in a plane-wave PAW code, using PBE0, a hybrid functional with a quarter of exact exchange, with spin. DFT starts from a learned potential's guess (PET-MAD or PET-OMat) where that lies near the starting structure, and from the starting structure too where the guess goes far. A few collinear magnetic orders are tried wherever a moment survives, and the relaxation keeps the starting symmetry unless such an order lowers it. All this is at 0 K, for perfectly ordered crystals, without zero-point energy, spin–orbit coupling, a Hubbard U or long-range dispersion forces. Here r²SCAN relaxes each crystal first and searches its magnetic orders. PBE0 then relaxes it again on a coarser k-mesh, and its energy is corrected to the usual mesh by the change that r²SCAN shows between the two. In HSE06, where we tested it, that leaves an error of about 2 meV per atom in an insulator, and up to 20 in a metal. Where both functionals give a crystal no moments and a gap of over 0.15 eV, and r²SCAN shows that the coarser mesh displaces its structure, that is corrected in the same way.", "caveats": ["Here k is in the reciprocal axes of the conventional cell. PBE0 is meant for wide gaps. In our tests, those that it put under 5 eV were 0.5 eV too wide on average, though ZnO's and AgCl's were a little too narrow."]}, "structure": {"origin_choice": 2, "cell": {"a": 5.855, "b": 13.583, "c": 23.476}, "sites": [["Rb", "16g", 0.125, 0.125, 0.4456], ["Ag", "8a", 0.125, 0.125, 0.125], ["V", "8b", 0.125, 0.125, 0.625], ["S", "32h", 0.0747, 0.2799, 0.929]], "relaxed_in": "PBE0", "starting_structure": "a measured one from the Crystallography Open Database", "before_relaxation": {"space_group": "Fddd", "origin_choice": 2, "cell": {"a": 5.82, "b": 13.359, "c": 23.184}, "sites": [["Rb", "16g", 0.125, 0.125, 0.4451], ["Ag", "8a", 0.125, 0.125, 0.125], ["V", "8b", 0.125, 0.125, 0.625], ["S", "32h", 0.0785, 0.2775, 0.9302]]}}, "values": {"volume_Å3_per_atom": 29.17, "density_g_per_cm3": 3.26, "band_gap_eV": 3.14, "least_direct_gap_eV": 3.28, "magnetic_order": "none"}, "measured": ["Measured at an unlisted temperature: a = 5.820 Å, b = 13.359 Å and c = 23.184 Å (Bensch and Dürichen, Chemische Berichte, 1996; COD 1509519). The relaxed volume is 3.6% larger. In the measured cell, the relaxed fractional coordinates put every atom within 0.05 Å of its measured place."], "notes_on_the_results": {"notes": ["Relaxed Rb₂AgVS₄: space group Fddd, 16 atoms in the primitive cell, 29.17 Å³ per atom, 3.26 g/cm³", "Neighbours: Rb has 8 S at 3.39 to 3.87 Å. Ag has 4 S at 2.52 Å and 2 V at 2.93 Å [AgS₄ tetrahedron, angles 92 to 120°]. V has 4 S at 2.15 Å and 2 Ag at 2.93 Å [VS₄ tetrahedron, angles 106 to 114°]. S has 1 V at 2.15 Å, 1 Ag at 2.52 Å (V–S–Ag 77°) and 4 Rb at 3.39 to 3.87 Å.", "Formation energy: −1.089 eV per atom, from bcc Rb (space group Im-3m), fcc Ag (space group Fm-3m), bcc V (space group Im-3m) and orthorhombic S₈ (space group Fddd).", "Magnetism: no moments.", "r²SCAN had relaxed the crystal to 28.57 Å³ per atom.", "Band gap (PBE0): 3.14 eV, indirect, from a point near k = (0.5, 0, 0) to Γ. The least direct gap is 3.28 eV, at a point near k = (0.5, 0, 0). On this structure r²SCAN's gap is 1.62 eV, and its least direct gap is 1.75 eV. Here k is in the reciprocal axes of the conventional cell. PBE0 is meant for wide gaps. In our tests, those that it put under 5 eV were 0.5 eV too wide on average, though ZnO's and AgCl's were a little too narrow."]}, "run_times": {"this_calculation": ["r²SCAN single point, 4 runs (16 atoms): from 12 s (15 k-points) to 61 s (20 k-points, spin-polarised) on 4 vCPUs, summing to 2.8 min.", "r²SCAN relaxation (16 atoms, 20 k-points, 5 steps): 38 s on 4 vCPUs (Intel Xeon).", "PBE0 relaxation (16 atoms, 15 k-points, 4 steps): 39 s on 16 vCPUs (AMD EPYC).", "r²SCAN single point with band energies (16 atoms, 20 k-points, bands at 64 k-points): 35 s on 16 vCPUs (AMD EPYC).", "r²SCAN single point with band energies (16 atoms, 20 k-points, bands at 14 k-points): 13 s on 4 vCPUs (AMD EPYC).", "PBE0 single point with band energies (16 atoms, 24 k-points, bands at 2 k-points): 33 s on 16 vCPUs (AMD EPYC).", "Together these used 43 vCPU-minutes."]}}